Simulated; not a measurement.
{"formula": "K2Fe2O(AsO4)2", "space_group": "Pnma", "property": "Bader charges", "method": {"name": "r²SCAN+U (U = 2.5 eV on Fe), with Bader's analysis of the density", "program": "our DFT code", "known_error": "In our tests on over 100 crystals, our DFT code's and VASP's mean charges of an element differed by 0.01 e in the median, and by about 0.3 e at most, in perchlorates, where our DFT code's match a calculation with all the electrons."}, "notes": ["A Bader charge is not an oxidation state: in a salt it's usually smaller, and in an alloy it also counts how the atoms share the space.", "Our own script averages the atoms' charges, and gives any maximum of the density on a bond between two like atoms of a non-metal or metalloid to those atoms.", "The remaining notes are on the crystal's structure and ground state.", "A non-collinear magnetic order, of which none was calculated, may be lower.", "In our tests on oxides, the gap in r²SCAN with a U missed measured ones by 0.5 eV on average, and was about as often too wide as too narrow.", "r²SCAN+U can choose the wrong magnetic order, or give one to a crystal that really has none."], "structure": {"cell": {"a": 8.55, "b": 5.772, "c": 17.908}, "sites": [["K", "4c", 0.0436, 0.25, 0.2337], ["K", "4c", 0.0959, 0.25, 0.6315], ["Fe", "4a", 0, 0, 0], ["Fe", "4c", 0.2146, 0.25, 0.4326], ["As", "4c", 0.183, 0.25, 0.8518], ["As", "4c", 0.3244, 0.25, 0.0592], ["O", "4c", 0.0075, 0.25, 0.4754], ["O", "4c", 0.0448, 0.25, 0.9226], ["O", "4c", 0.0852, 0.25, 0.7728], ["O", "4c", 0.322, 0.25, 0.1518], ["O", "4c", 0.4391, 0.25, 0.4341], ["O", "8d", 0.1984, 0.5128, 0.3616], ["O", "8d", 0.2328, 0.0076, 0.0249]], "relaxed_in": "r²SCAN+U (U = 2.5 eV on Fe)", "starting_structure": "a calculated one from the Materials Project"}, "values": {"mean_charges_e": {"K": 0.89, "Fe": 1.97, "As": 2.8, "O": -1.26}, "mean_basin_volumes_Å3": {"K": 20.5, "Fe": 7.7, "As": 7.9, "O": 16.1}}, "ground_state": {"method": "r²SCAN+U", "program": "our DFT code", "energy_above_hull_meV_per_atom": 0, "magnetic_order": "antiferromagnetic"}, "run_times": {"this_property": ["Our DFT code, r²SCAN+U single point with Bader charges (60 atoms, 60 k-points, spin-polarised): 4.6 min on 16 vCPUs (Intel Xeon)."]}}